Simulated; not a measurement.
{"formula": "Ti5Ge3", "space_group": "I4/mcm", "property": "orbital make-up of the electronic states", "method": {"name": "r²SCAN, with Löwdin's projections of the states", "program": "our DFT code", "known_error": "In our tests on 61 crystals, our DFT code and VASP agreed within 0.05 eV on a centre and 1 point on a share nine times in ten, but another choice of orbitals often changes a share by 10 to 60% of itself, and typically moves a centre by 0.1 eV, or by 0.3 for an early metal's d and 0.7 for a metal's p."}, "notes": ["Our DFT code projects the states on free atoms' orbitals, made orthogonal by Löwdin's method, and our own script averages over energy, so counts and shares are approximate.", "A shell's centre is the mean energy of the middle 80% of its filled states, over all its element's atoms, and its marks are the means around their 10% and 90% points. Its count includes its share of the bonds, so a formally empty shell has one too.", "Energies are from the Fermi level, and states are counted down to −17 eV. A shell may have gaps between its marks, so its centre is a mean and needn't be a level. Weight in a distant band can pull a mark far out, and the centre too.", "Densities of states are of both spins, and are converged to about 5%, except beside narrow peaks and in dips. Those at the Fermi level are averaged over about 0.1 eV, so beside a steep edge they take in its tail.", "The rest of the states lies in shells that aren't named, such as most elements' outer s, or in no orbital, as between the atoms. Most metals' empty p shells aren't projected on, so their neighbours' counts and shares take in part of that weight."], "caution": "The crystal's structure or ground state is in some doubt; see the notes after the results.", "values": {"filled_shells": {"Ti 3d": {"electrons_per_atom": 3.0, "centre_eV": -1.46, "lower_mark_eV": -4.5, "upper_mark_eV": -0.3}, "Ge 4s": {"electrons_per_atom": 1.4, "centre_eV": -9.15, "lower_mark_eV": -10.9, "upper_mark_eV": -6.2}, "Ge 4p": {"electrons_per_atom": 3.2, "centre_eV": -3.13, "lower_mark_eV": -5.5, "upper_mark_eV": -1.5}}, "states_at_the_fermi_level_per_eV_per_atom": 0.71, "mean_states_per_eV_per_atom_in_ranges_from_the_fermi_level": {"−1.5 to 0 eV": 0.85, "−0.3 to 0 eV": 0.68, "0 to 0.3 eV": 0.72, "0 to 1.5 eV": 0.64}, "shares_at_the_fermi_level_percent": {"Ti 3d": 87, "Ge 4p": 6, "the rest": 6}, "states_at_the_fermi_level_per_eV_per_atom_of_its_element": {"Ti 3d": 0.99, "Ge 4s": 0.008, "Ge 4p": 0.12}}, "structure": {"cell": {"a": 6.655, "c": 11.617}, "sites": [["Ti", "4c", 0, 0, 0], ["Ti", "16l", 0.1629, 0.6629, 0.1531], ["Ge", "4a", 0, 0, 0.25], ["Ge", "8h", 0.3638, 0.8638, 0]], "relaxed_in": "r²SCAN", "starting_structure": "a calculated one from the Alexandria database"}, "ground_state": {"method": "r²SCAN", "program": "our DFT code", "energy_above_hull_meV_per_atom": 66, "magnetic_order": "antiferromagnetic"}, "notes_on_the_results": {"notes": ["Within 1.5 eV of the Fermi level the density of states, per eV and atom and averaged over about 0.1 eV, is highest (1.36) at −0.40 eV. It stays above half of that from −1.13 to −0.18 eV. Within 1.5 eV of the Fermi level it is lowest (0.29) at the lower end of that range.", "The remaining notes are on the crystal's structure and ground state.", "The crystal lies 66 meV per atom above another structure of this formula, a measured one (COD 1539020) in space group P6_3/mcm.", "DFT often gives a metal weak moments that the real one lacks, so this one's may not be real."]}, "run_times": {"this_property": ["Our DFT code, r²SCAN single point with density of states (32 atoms, 108 k-points, 600-point k-mesh for the density of states, spin-polarised): 2.4 min on 16 vCPUs (AMD EPYC)."]}}